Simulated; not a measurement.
{"formula": "Sr4SbS2", "space_group": "Cmcm", "property": "orbital make-up of the electronic states", "method": {"name": "r²SCAN+rVV10, with Löwdin's projections of the states", "program": "our DFT code", "known_error": "In our tests on 61 crystals, our DFT code and VASP agreed within 0.05 eV on a centre and 1 point on a share nine times in ten, but another choice of orbitals often changes a share by 10 to 60% of itself, and typically moves a centre by 0.1 eV, or by 0.3 for an early metal's d and 0.7 for a metal's p."}, "notes": ["Our DFT code projects the states on free atoms' orbitals, made orthogonal by Löwdin's method, and our own script averages over energy, so counts and shares are approximate.", "A shell's centre is the mean energy of the middle 80% of its filled states, over all its element's atoms, and its marks are the means around their 10% and 90% points. Its count includes its share of the bonds, so a formally empty shell has one too.", "Energies are from the valence-band top, and states are counted down to −17 eV. A shell may have gaps between its marks, so its centre is a mean and needn't be a level. Weight in a distant band can pull a mark far out, and the centre too.", "The shares of the highest filled and the lowest empty state are means over any states that are degenerate with them. Those within 0.3 eV can differ, since a flatter band nearby can outweigh that state.", "The rest of the states lies in shells that aren't named, such as most elements' outer s, or in no orbital, as between the atoms. Most metals' empty p shells aren't projected on, so their neighbours' counts and shares take in part of that weight.", "The empty d shell of Sr is projected on for the shares, and not for the counts.", "The d shell of Sr is wide enough to take in part of the neighbours' states, so its weight in the filled states can be too high.", "These states are calculated without spin–orbit coupling, which would split Sb 5p.", "The remaining notes are on the crystal's structure and ground state.", "r²SCAN+rVV10 can choose the wrong magnetic order, or give one to a crystal that really has none."], "caution": "The crystal's structure or ground state is in some doubt; see the notes after the results.", "values": {"filled_shells": {"Sb 5s": {"electrons_per_atom": 1.8, "centre_eV": -8.68, "lower_mark_eV": -8.8, "upper_mark_eV": -8.1}, "Sb 5p": {"electrons_per_atom": 4.9, "centre_eV": -1.82, "lower_mark_eV": -2.4, "upper_mark_eV": -1.0}, "S 3p": {"electrons_per_atom": 5.4, "centre_eV": -3.81, "lower_mark_eV": -4.4, "upper_mark_eV": -3.2}}, "shares_within_0.3_eV_of_the_valence_band_top_percent": {"Sr 4d": 64, "Sb 5p": 7, "S 3p": 4, "Sb 5s": 1, "the rest": 25}, "shares_within_0.3_eV_of_the_conduction_band_bottom_percent": {"Sr 4d": 85, "Sb 5p": 2, "S 3p": 1, "Sb 5s": 1, "the rest": 11}, "shares_of_the_highest_filled_state_percent": {"Sr 4d": 63, "Sb 5p": 9, "S 3p": 4, "the rest": 25}, "shares_of_the_lowest_empty_state_percent": {"Sr 4d": 85, "Sb 5s": 1, "the rest": 13}}, "structure": {"cell": {"a": 4.446, "b": 14.096, "c": 14.455}, "sites": [["Sr", "4a", 0, 0, 0], ["Sr", "4c", 0, 0.4402, 0.25], ["Sr", "8f", 0, 0.2679, 0.621], ["Sb", "4c", 0, 0.1124, 0.25], ["S", "8f", 0, 0.3671, 0.0558]], "relaxed_in": "r²SCAN+rVV10", "starting_structure": "a calculated one from the Alexandria database"}, "ground_state": {"method": "r²SCAN+rVV10", "program": "our DFT code", "energy_above_hull_meV_per_atom": 68, "magnetic_order": "antiferromagnetic"}, "notes_on_the_results": {"notes": ["The remaining notes are on the crystal's structure and ground state.", "In r²SCAN+rVV10, a gap as narrow as this crystal's is often half the real one, or less."]}, "run_times": {"this_property": ["Our DFT code, r²SCAN+rVV10 single point with density of states, 2 runs (28 atoms, 63 k-points, 208-point k-mesh for the density of states, spin-polarised): 2.6 to 2.9 min each on 16 vCPUs (AMD EPYC).", "Of these, the runs added for the analysis of the shells (methods run: r²SCAN+rVV10) used 46 vCPU-minutes.", "Of these, the runs added for the analysis of the band edges (methods run: r²SCAN+rVV10) used 42 vCPU-minutes.", "A calculation may also rest on runs that weren't added for it."]}}